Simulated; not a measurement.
{"material": "amorphous SiO₂/largely crystalline HfO₂ with an oxide layer of 75% Ge and 25% Pr", "family": "dipole layers between amorphous silica and largely crystalline hafnia", "design": {"dopant": "Ge", "codopant": "Pr", "share": 25}, "added_cations_1e14_per_cm2": {"Ge": 5.44, "Pr": 1.81}, "method": "Learned potentials made this structure. NEP89 quenched the two films, and PET-MAD relaxed them, and then, with every mass set to 25 u, melted the middle of the stack at 5000 K, held it at 3200 K for 4.5 ps, cooled it to 1400 K in 9 ps and then to 100 K, and relaxed it. r²SCAN in our DFT code at 500 eV (PAW, Γ point, dipole correction) then relaxed it for up to 12 steps, towards 0.12 eV/Å. Atoms tagged 0 stayed where the potentials put them, and those tagged 2 moved as one body. The undoped stacks' and crystalline oxides' values were calculated beforehand in our DFT code, with the same PAW files. A threshold shift is the vacuum step of a blank, which is the same stack with a layer of HfO₂, less this stack's. The learned potential is poor for open 4f shells, so it melted La in place of Pr, and only the DFT relaxation tells the two apart. There Pr is trivalent, with its 4f electrons held in the core, so their levels are left out of the gap.", "check_against_measurements": "This method missed its check: for six elements, differences between mean shifts were 0.32 V off, where 0.25 was allowed and predicting no change gives 0.44. That supports a large change's direction, and not its size. The other quantities are unchecked. No measured shift was compared for Ge. No measured shift was compared for Pr.", "limits": "There is no silicon channel, gate metal or fixed charge, and the layer was put at the interface by hand. The potentials have no explicit long-range electrostatics. PET-MAD's energies favour large dipoles more than r²SCAN's do, so it probably exaggerates differences between layers. The slab's free faces can set its gap. The melt's height is fixed by an assumed volume for each oxide, which the added thickness mostly repeats.", "note": "This is one small glass. Its step scatters from glass to glass by 0.6 to 1.2 V, depending on the layer, so only the mean of many is a prediction. A state's shares are as our DFT code divides it among the atoms, and another division would give other shares.", "caution": "Some of these results are doubtful; see the notes after them.", "zero_of_the_shifts": "The blank only adds HfO₂ to HfO₂, which should shift nothing, yet its vacuum step lies 0.26 ± 0.05 V from that of the stack with no layer, for an unknown cause. So the zero of these shifts is unsure by about that much, and those from the blank were mostly more negative than the measured ones. This layer's mean shift is negative from the blank and positive from the stack with no layer, so the calculation doesn't show which way it moves a threshold.", "threshold_shift_of_all_cells_V": {"mean": -0.194, "standard_error": 0.071, "cells": 126, "mean_from_the_stack_with_no_layer": 0.079}, "r2SCAN": {"vacuum_step_hafnia_less_silica_eV": -2.135, "slab_gap_eV": 3.764, "highest_filled_state_shares": {"O": 0.95, "Si": 0.0, "Hf": 0.0, "Ge": 0.02, "Pr": 0.02}, "lowest_empty_state_shares": {"O": 0.4, "Si": 0.0, "Hf": 0.59, "Ge": 0.01, "Pr": 0.0}, "threshold_shift_V": 1.401, "largest_force_left_eV_per_angstrom": 0.057, "dopants": {"Ge": {"effective_coordination_number": 4.03, "oxygen_bond_angstrom": 1.758, "share_of_its_oxygens_on_Si": 0.33, "share_of_its_oxygens_on_Hf": 0.48}, "Pr": {"effective_coordination_number": 4.21, "oxygen_bond_angstrom": 2.357, "share_of_its_oxygens_on_Si": 0.36, "share_of_its_oxygens_on_Hf": 0.55}}, "Si_O_Si_bridges": 39, "oxygens_on_one_Si": 18, "O_O_bonds": 0}, "structure_from_the_learned_potentials": {"cell_angstrom": [10.5, 10.5, 29.0], "elements": "O O Si O O O O O O O Si O O O Si Si O O Si Si O O Si Si O O Si O Si Si O Si Si Si Si Si O Si Si O Si O Si O O O O O Si O O O O O O Si O O O O O O O Si O O Si O O O O O O Hf Hf Hf O O O Hf O O O O O Hf O O O Hf Hf Hf O O O Hf O O O O O Hf O O O O O O O Hf O O O O Hf O Hf O O Hf Hf O O O Hf O O O O O Hf O Hf Hf Hf Hf O Hf O O O Hf O Hf O Ge O O O O O O Pr O O Ge O Ge O Pr O Ge O Ge O O Ge", "tags": "10100010110100101111011010000011100011111111101011110000100000100001011122112221211122111112122221211212212122121111121221112222222111121112222111111111111111111111111", "positions_angstrom": [[8.189, 8.763, 9.858], [10.096, 2.97, 5.946], [1.37, 9.562, 11.18], [10.276, 7.886, 8.069], [8.275, 9.634, 7.426], [0.673, 5.413, 7.188], [8.536, 5.019, 10.152], [6.567, 9.819, 5.281], [1.389, 6.345, 9.624], [1.149, 0.269, 12.197], [7.968, 6.648, 6.295], [7.179, 3.078, 12.918], [10.433, 0.871, 7.491], [6.603, 4.826, 8.287], [7.178, 8.046, 10.959], [10.237, 1.318, 5.936], [4.556, 3.637, 12.676], [7.785, 7.197, 15.292], [5.252, 7.838, 17.352], [2.61, 5.624, 10.424], [8.426, 7.992, 5.439], [3.385, 1.852, 10.889], [6.061, 4.133, 12.36], [3.906, 7.888, 7.845], [3.84, 6.625, 10.768], [9.047, 0.356, 5.312], [1.273, 0.52, 8.322], [5.052, 3.951, 6.466], [8.095, 9.594, 5.813], [8.754, 8.41, 8.378], [6.142, 4.198, 10.751], [4.185, 8.238, 10.783], [3.114, 2.652, 9.53], [2.573, 0.771, 5.782], [4.541, 2.48, 6.916], [5.128, 10.182, 5.946], [2.906, 9.032, 11.388], [9.351, 7.386, 15.596], [9.748, 7.624, 12.599], [0.334, 2.692, 15.544], [6.973, 5.204, 9.805], [5.681, 8.642, 11.37], [2.789, 6.517, 17.949], [3.025, 4.269, 9.683], [0.941, 0.175, 15.313], [2.347, 10.496, 7.217], [8.174, 7.94, 12.246], [4.578, 6.407, 7.696], [9.507, 3.746, 9.947], [0.392, 4.043, 10.718], [6.658, 6.7, 10.252], [8.813, 2.42, 10.626], [7.896, 7.128, 7.864], [5.435, 1.147, 6.628], [3.135, 2.264, 6.12], [9.962, 4.317, 6.908], [2.587, 3.219, 16.82], [4.354, 2.448, 8.523], [2.32, 7.533, 7.606], [6.473, 6.124, 5.938], [8.878, 5.3, 6.185], [1.109, 0.936, 5.101], [4.2, 8.631, 9.224], [0.96, 6.769, 8.082], [9.624, 3.639, 8.355], [4.681, 8.892, 6.831], [5.628, 5.337, 7.089], [1.786, 1.974, 8.884], [3.78, 10.468, 5.022], [0.288, 8.4, 11.616], [2.449, 2.199, 13.571], [1.117, 10.008, 9.598], [5.649, 5.628, 21.967], [6.904, 2.126, 23.549], [1.297, 1.436, 16.823], [5.946, 2.475, 19.82], [8.372, 5.63, 22.154], [5.65, 2.126, 21.966], [5.612, 0.377, 23.923], [5.516, 5.648, 19.703], [5.61, 7.382, 23.923], [6.13, 6.698, 18.094], [4.098, 4.956, 14.888], [1.64, 3.866, 20.427], [0.357, 3.878, 23.915], [9.488, 7.378, 22.442], [2.856, 0.077, 17.25], [2.078, 6.199, 16.545], [2.064, 1.633, 19.127], [0.784, 4.568, 16.172], [4.65, 3.452, 16.257], [6.906, 9.124, 23.549], [9.518, 3.818, 20.31], [3.124, 2.129, 22.163], [5.652, 9.123, 21.965], [9.486, 3.878, 22.441], [0.358, 0.377, 23.916], [10.181, 1.27, 17.972], [8.374, 9.127, 22.155], [4.371, 3.886, 20.364], [4.029, 9.846, 14.72], [4.236, 7.381, 22.453], [0.649, 4.086, 18.201], [8.053, 7.376, 23.972], [2.798, 3.878, 23.975], [3.873, 5.308, 18.286], [5.61, 3.88, 23.924], [10.082, 7.926, 14.184], [8.051, 3.878, 23.967], [1.649, 9.127, 23.548], [9.646, 8.535, 16.708], [0.356, 7.378, 23.916], [10.102, 3.234, 13.039], [6.322, 4.489, 16.171], [0.327, 5.385, 19.9], [9.82, 7.184, 20.325], [0.125, 2.232, 19.796], [0.4, 5.622, 21.959], [5.087, 7.514, 15.791], [1.65, 5.626, 23.547], [6.905, 5.628, 23.548], [5.014, 7.503, 20.327], [4.264, 0.096, 20.076], [5.828, 9.273, 17.841], [9.487, 0.379, 22.443], [3.122, 9.13, 22.163], [2.798, 0.378, 23.978], [3.122, 5.63, 22.161], [0.397, 2.126, 21.961], [8.053, 0.376, 23.97], [4.238, 0.379, 22.454], [9.765, 0.468, 20.399], [0.598, 1.379, 13.736], [10.162, 9.079, 19.808], [6.282, 9.344, 19.833], [4.238, 3.88, 22.452], [9.884, 5.908, 16.034], [6.214, 6.048, 15.02], [8.174, 9.024, 19.221], [0.399, 9.123, 21.961], [8.37, 2.127, 22.154], [1.651, 2.127, 23.547], [2.796, 7.378, 23.976], [2.89, 3.531, 18.922], [6.9, 10.424, 15.176], [5.378, 0.376, 14.496], [5.006, 1.907, 15.294], [6.868, 4.16, 19.628], [1.776, 6.539, 19.176], [9.908, 6.022, 12.428], [9.123, 0.936, 13.24], [2.951, 7.252, 13.672], [8.11, 10.238, 16.986], [4.741, 2.635, 18.208], [1.319, 4.862, 14.153], [0.466, 4.662, 12.418], [2.208, 5.178, 11.996], [3.842, 2.025, 12.556], [1.524, 9.414, 19.3], [2.43, 8.673, 15.397], [6.855, 0.751, 19.536], [2.885, 10.459, 18.989], [3.635, 7.898, 17.804], [8.636, 2.326, 12.377], [5.144, 0.883, 12.801], [6.273, 5.542, 13.108], [2.912, 5.573, 13.763]]}, "structure_after_r2SCAN": {"cell_angstrom": [10.5, 10.5, 29.0], "elements": "O O Si O O O O O O O Si O O O Si Si O O Si Si O O Si Si O O Si O Si Si O Si Si Si Si Si O Si Si O Si O Si O O O O O Si O O O O O O Si O O O O O O O Si O O Si O O O O O O Hf Hf Hf O O O Hf O O O O O Hf O O O Hf Hf Hf O O O Hf O O O O O Hf O O O O O O O Hf O O O O Hf O Hf O O Hf Hf O O O Hf O O O O O Hf O Hf Hf Hf Hf O Hf O O O Hf O Hf O Ge O O O O O O Pr O O Ge O Ge O Pr O Ge O Ge O O Ge", "tags": "10100010110100101111011010000011100011111111101011110000100000100001011122112221211122111112122221211212212122121111121221112222222111121112222111111111111111111111111", "positions_angstrom": [[8.155, 8.778, 9.847], [10.096, 2.97, 5.946], [1.289, 9.587, 11.194], [10.276, 7.886, 8.069], [8.275, 9.634, 7.426], [0.673, 5.413, 7.188], [8.481, 5.064, 10.136], [6.567, 9.819, 5.281], [1.351, 6.351, 9.634], [1.085, 0.308, 12.202], [7.968, 6.648, 6.295], [7.01, 3.088, 12.926], [10.433, 0.871, 7.491], [6.603, 4.826, 8.287], [7.099, 8.1, 10.932], [10.237, 1.318, 5.936], [4.406, 3.679, 12.666], [7.395, 7.317, 15.381], [4.745, 7.869, 17.42], [2.55, 5.631, 10.464], [8.426, 7.992, 5.439], [3.321, 1.854, 10.878], [5.912, 4.179, 12.395], [3.906, 7.888, 7.845], [3.766, 6.642, 10.833], [9.047, 0.356, 5.312], [1.273, 0.52, 8.322], [5.052, 3.951, 6.466], [8.095, 9.594, 5.813], [8.754, 8.41, 8.378], [6.061, 4.298, 10.793], [4.109, 8.259, 10.792], [3.097, 2.662, 9.516], [2.573, 0.771, 5.782], [4.541, 2.48, 6.916], [5.128, 10.182, 5.946], [2.82, 9.042, 11.379], [8.98, 7.454, 15.632], [9.604, 7.683, 12.628], [-0.063, 2.729, 15.513], [6.914, 5.249, 9.811], [5.602, 8.682, 11.363], [2.219, 6.607, 17.993], [2.988, 4.275, 9.733], [0.642, 0.236, 15.27], [2.347, 10.496, 7.217], [8.049, 8.002, 12.246], [4.578, 6.407, 7.696], [9.417, 3.767, 9.927], [0.29, 4.04, 10.731], [6.586, 6.755, 10.216], [8.65, 2.469, 10.57], [7.896, 7.128, 7.864], [5.435, 1.147, 6.628], [3.135, 2.264, 6.12], [9.962, 4.317, 6.908], [2.136, 3.26, 16.808], [4.354, 2.448, 8.523], [2.32, 7.533, 7.606], [6.473, 6.124, 5.938], [8.878, 5.3, 6.185], [1.109, 0.936, 5.101], [4.157, 8.625, 9.231], [0.96, 6.769, 8.082], [9.624, 3.639, 8.355], [4.681, 8.892, 6.831], [5.628, 5.337, 7.089], [1.778, 1.987, 8.855], [3.78, 10.468, 5.022], [0.188, 8.462, 11.694], [2.213, 2.344, 13.522], [1.063, 10.025, 9.608], [5.04, 5.624, 21.999], [6.295, 2.122, 23.58], [0.806, 1.479, 16.815], [5.357, 2.478, 19.87], [7.764, 5.626, 22.186], [5.041, 2.123, 21.998], [5.003, 0.373, 23.955], [4.934, 5.66, 19.773], [5.002, 7.379, 23.955], [5.598, 6.748, 18.219], [3.782, 5.03, 14.874], [1.075, 3.903, 20.441], [-0.252, 3.875, 23.947], [8.88, 7.374, 22.474], [2.357, 0.11, 17.302], [1.638, 6.263, 16.538], [1.512, 1.668, 19.152], [0.367, 4.614, 16.135], [4.225, 3.499, 16.264], [6.298, 9.121, 23.58], [8.967, 3.806, 20.311], [2.516, 2.125, 22.195], [5.044, 9.12, 21.997], [8.878, 3.874, 22.472], [-0.251, 0.374, 23.948], [9.652, 1.272, 17.948], [7.765, 9.124, 22.187], [3.779, 3.869, 20.406], [3.712, 9.933, 14.829], [3.628, 7.377, 22.485], [0.198, 4.143, 18.181], [7.445, 7.373, 24.004], [2.19, 3.875, 24.007], [3.265, 5.401, 18.425], [5.002, 3.877, 23.956], [9.799, 7.96, 14.253], [7.443, 3.874, 23.999], [1.04, 9.123, 23.58], [9.288, 8.57, 16.789], [-0.252, 7.374, 23.948], [9.87, 3.283, 13.009], [5.889, 4.56, 16.301], [-0.238, 5.386, 19.908], [9.223, 7.172, 20.375], [-0.431, 2.211, 19.819], [-0.209, 5.618, 21.991], [4.649, 7.522, 15.867], [1.042, 5.622, 23.579], [6.297, 5.624, 23.58], [4.376, 7.498, 20.388], [3.706, 0.16, 20.138], [5.327, 9.308, 17.901], [8.879, 0.375, 22.474], [2.513, 9.127, 22.195], [2.189, 0.375, 24.01], [2.514, 5.626, 22.193], [-0.212, 2.122, 21.993], [7.445, 0.373, 24.002], [3.629, 0.375, 22.486], [9.218, 0.45, 20.419], [0.391, 1.427, 13.664], [9.651, 9.045, 19.842], [5.758, 9.353, 19.89], [3.63, 3.877, 22.483], [9.457, 5.942, 16.024], [5.857, 6.091, 15.111], [7.64, 9.021, 19.285], [-0.21, 9.12, 21.993], [7.761, 2.124, 22.186], [1.042, 2.124, 23.579], [2.188, 7.375, 24.008], [2.338, 3.568, 18.916], [6.594, 10.465, 15.218], [5.072, 0.418, 14.563], [4.726, 1.972, 15.352], [6.285, 4.151, 19.734], [1.093, 6.673, 19.122], [9.776, 6.09, 12.409], [8.972, 0.926, 13.08], [2.572, 7.359, 13.716], [7.672, 10.218, 17.111], [4.221, 2.703, 18.224], [1.033, 4.912, 14.16], [0.283, 4.691, 12.404], [2.058, 5.221, 12.028], [3.644, 2.097, 12.562], [1.018, 9.461, 19.406], [2.056, 8.751, 15.448], [6.3, 0.753, 19.631], [2.349, 10.501, 19.031], [3.115, 7.963, 17.841], [8.441, 2.355, 12.309], [4.89, 0.912, 12.875], [6.102, 5.552, 13.222], [2.598, 5.686, 13.779]]}, "notes_on_the_results": {"known_limit": "Where our DFT code holds a lanthanide's 4f shell in the core, it uses pslibrary's PAW files with an added f projector. That projector was set by agreement with VASP, so a repeat in VASP isn't wholly independent. "}, "run_times": ["melt and quench of 2 cells with the learned potential PET-MAD, 64 runs (167 atoms): 2,354 to 7,652 s each on 4 vCPUs (AMD EPYC, Intel Xeon).", "r²SCAN relaxation in our DFT code, 128 runs (167 atoms): 115 to 1,089 s each on 16 vCPUs (AMD EPYC, Intel Xeon).", "HSE06 single point in our DFT code, 4 runs (167 atoms): 449 to 905 s each on 16 vCPUs (AMD EPYC, Intel Xeon)."]}